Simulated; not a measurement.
{"formula": "Ba2Ta2O7", "space_group": "C2/m", "property": "effective masses", "method": {"name": "r²SCAN without spin–orbit coupling or phonons, as the bare bands' conductivity masses, averaged over each edge's carriers at 300 K", "program": "The DFT code and BoltzTraP2 26.3.1", "known_error": "We have no test on bands as narrow as its holes', whose masses depend strongly on the functional, and whose real carriers often hop as small polarons, while in our tests the electrons' masses of 12 semiconductors were 8% off HSE06's."}, "notes": ["A carrier's mass is the harmonic mean over directions.", "The distance to the next band is the least at one k-point, among the states within 0.1 eV of the edge.", "Coordinates of k are in the reciprocal axes of the conventional cell.", "The remaining notes are on the crystal's structure and ground state.", "In a wide-gap oxide of Ti, V, Nb, Ta, Mo or W, the gap in r²SCAN is typically 0 to 15% below the measured edge of absorption, by our tests."], "structure": {"cell": {"a": 7.961, "b": 10.555, "c": 5.474, "beta": 101.68}, "sites": [["Ba", "4g", 0, 0.304, 0], ["Ta", "4i", 0.2229, 0, 0.4143], ["O", "2c", 0, 0, 0.5], ["O", "4i", 0.3858, 0, 0.7038], ["O", "8j", 0.2396, 0.1428, 0.2298]], "relaxed_in": "r²SCAN", "starting_structure": "a calculated one from the Alexandria database"}, "values": {"electron_mass_mₑ": 0.55, "electron_masses_by_direction_mₑ": {"at 9° from the normal to the ab plane": 0.51, "along b": 0.57, "at 9° from a": 0.58}, "electron_density_of_states_mass_mₑ": 0.55, "effective_density_of_conduction_states_at_300_K_per_cm3": 1e+19, "conduction_bottom_at": "Γ", "distance_to_the_next_conduction_band_eV": 0.76, "hole_mass_mₑ": 3.9, "hole_masses_by_direction_mₑ": {"at 2° from a": 2.8, "at 2° from the normal to the ab plane": 3.9, "along b": 6.2}, "hole_density_of_states_mass_mₑ": 5.6, "effective_density_of_valence_states_at_300_K_per_cm3": 3.3e+20, "valence_top_at": "near k = (0, 0.42, 0)", "distance_to_the_next_valence_band_eV": 0.0}, "ground_state": {"method": "r²SCAN", "program": "dft", "energy_above_hull_meV_per_atom": 145, "magnetic_order": "none"}, "notes_on_the_results": {"notes": ["The remaining notes are on the crystal's structure and ground state.", "Another structure of this formula, one from the Materials Project in space group Cmcm, lies 132 meV per atom below the crystal."]}, "run_times": {"this_property": ["r²SCAN single point with band energies, 5 runs (11 atoms, 48 k-points): from 8 s (bands at 84 k-points) to 15 s (bands at 320 k-points) on 16 vCPUs (AMD EPYC), summing to 54 s.", "r²SCAN single point with band energies (11 atoms, 48 k-points, bands at 1 k-point): 7 s on 4 vCPUs (AMD EPYC).", "BoltzTraP2, band interpolation and Boltzmann transport (11 atoms, 6 bands, 513 irreducible k-points): 9 s on 4 vCPUs (AMD EPYC).", "Together these used 15 vCPU-minutes."]}}